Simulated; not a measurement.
{"title": "On LaCl₃(10-10), one La atom takes 1 N₂H₄", "sort": "ligand addition", "process": "A model of a step in thermal atomic layer etching. Materials and reagents are varied systematically, so this pair needn't be a known or workable etch.", "surface": "LaCl₃(10-10). The reacting atom is one of the top La atoms, chosen for its low coordination. It starts with 8 Cl as neighbours, of which no Cl is terminal.", "notation": "Each energy is that of its equation's right side less the left, so it's negative where energy is released. What isn't in square brackets is a gas.", "series": [{"series": "On chlorides, heavier halides and chlorinated surfaces, a metal atom takes 1 N₂H₄", "what_changes": "the surface", "here": "LaCl₃(10-10)"}, {"series": "On LaCl₃(10-10), one La atom takes 1 of a neutral base", "what_changes": "the ligand", "here": "N₂H₄"}, {"series": "On LaCl₃(10-10), one La atom takes one N₂H₄ after another", "what_changes": "their number", "here": 1}], "method": {"slab": "The slab was cut from the crystal, at r²SCAN+rVV10's lattice, as a stoichiometric and nonpolar one whose ending the learned potential PET-MAD chose. Both its sides were relaxed in r²SCAN+rVV10 before its lowest atoms were held. For this record DFT relaxed all but the 24 held atoms of the slab's 96 (La₂₄Cl₇₂), in a periodic cell of 14.92 by 15.09 Å at 60° (1.96 nm²) that is 32.5 Å high.", "dft": "Plane-wave PAW DFT in our DFT code, with a cutoff of 570 eV (around which the plane waves fade out), the Γ point alone, Gaussian smearing of 0.02 eV and a dipole correction. Each gas is one molecule in a box, at the same cutoff. Structures were converged on r²SCAN+rVV10's own forces, to 0.03 eV/Å unless a doubt says otherwise, by our optimiser, in which a learned potential only chooses the next point. Each energy is then a single point with a search for lower electronic states, magnetic ones included. The values in HSE06-D3(BJ), rev-vdW-DF2, RPBE and ωB97M-V are such single points on r²SCAN+rVV10's structures, and not those methods' own minima or saddles. RPBE has no dispersion term, so can put a state that dispersion binds, as it does a large adsorbed molecule, far too high.", "search": "Each changed surface was searched with the potential PET-MAD-S 1.6, learned from r²SCAN without spin, with D3(BJ) added, in 144 to 480 relaxations from random starts, short hot dynamics, ligands placed anew and hops of anions. Only forms in which every ligand is whole and bonded to the reacting atom, and no other metal atom has moved by over 1.6 Å, were counted. Those counts include a deeper search, from new starts and with more moves of anions, for the surface without its La atom and 3 Cl. The vacancy was also searched without the limit on moves, which gained 0.1 eV at most. More starts were then made from these states' forms and their relatives' (with other ligands, or more or fewer, on this slab or a like one), and most were first relaxed and ranked with a second learned potential. Such a start led DFT to the given form of [the surface with 1 N₂H₄ on its La atom]. This record's counts and times leave out that ranking, and the starts that weren't kept. Molecules' shapes and spins were searched with the learned potential OrbMol-v2. DFT relaxed the lowest one or few of each, and its own lowest is given. A lower form may exist.", "crystal": "The bulk crystal is LaCl₃ in the space group P6_3/m, relaxed in r²SCAN+rVV10, with a 4×4×5 mesh of k-points."}, "known_errors": ["This sort of step hasn't been checked against measurements on surfaces.", "A search with twice the effort and another seed led DFT to a form of one of the changed surfaces over 0.1 eV lower in 11 of 46 repeated cases (by up to 1.33 eV). Those repeats were made without any deeper search. On halides, slabs with 1.5 to 2.1 times the atoms changed 12 cases' energies by 0.076 eV on average (2.1% of their mean size), and by at most 0.22. VASP, on the same structures and where it found the same total moments, changed 26 cases' energies by 0.035 eV on average (1.3% of their mean size), and by at most 0.18. A finer k-mesh changed 24 cases' energies by 0.007 eV on average (0.2% of their mean size), and by at most 0.08.", "With two or more ligands on the atom, one search alone can miss a far lower form. ", "Molecules and crystals passed our check of the changes between like cases, against measured or tabulated enthalpies, which include the vibrations that these energies lack. r²SCAN+rVV10's mean errors, with their shares of the enthalpies' mean size, were 0.17 eV (5%) for 19 sublimations of halides, 0.10 eV (9%) for 13 gaseous dimers and adducts, 0.31 eV (33%) for 9 gas reactions that each exchange two to four F for Cl (half of it from InF₃ alone) and 0.33 eV (35%) for 4 reactions that form gaseous acetylacetonates. In the first two groups its values mostly lie above the enthalpies. On r²SCAN+rVV10's structures the four shares were 4, 8, 50 and 52% in HSE06-D3(BJ); 11, 10, 39 and 46% in rev-vdW-DF2; 43, 42, 41 and 53% in RPBE; 4, 5, 35 and 24% in ωB97M-V.", "Energies are electronic ones, extrapolated to no smearing, with no zero-point, thermal or entropy terms and no spin–orbit coupling. They hold for this slab and coverage, and the slab's size wasn't varied for this case.", "These are differences between minima. No barrier was calculated, nor any decomposition of the ligands, and each gas is the one written molecule, though some would condense or form larger ones."], "values": [{"quantity": "energy to take up the last ligand", "definition": "[the starting surface] + N₂H₄ → [the surface with 1 N₂H₄ on its La atom]", "eV": {"r²SCAN+rVV10": -1.36, "HSE06-D3(BJ)": -1.34, "rev-vdW-DF2": -1.26, "RPBE": -0.72, "ωB97M-V": -1.28}, "agreement": "The 4 methods with dispersion agree on the sign, and span 0.10 eV, or 7% of r²SCAN+rVV10's value. RPBE, without dispersion, has the same sign as r²SCAN+rVV10."}, {"quantity": "energy for the atom to leave with its ligands", "definition": "[the surface with 1 N₂H₄ on its La atom] → [the surface without its La atom and 3 Cl] + LaCl₃(N₂H₄)", "eV": {"r²SCAN+rVV10": 4.95, "HSE06-D3(BJ)": 5.16, "rev-vdW-DF2": 4.52, "RPBE": 2.03, "ωB97M-V": 5.41}, "agreement": "The 4 methods with dispersion agree on the sign, and span 0.89 eV, or 18% of r²SCAN+rVV10's value. RPBE, without dispersion, has the same sign as r²SCAN+rVV10."}, {"quantity": "energy for the atom to leave as its plain halide", "definition": "[the starting surface] → [the surface without its La atom and 3 Cl] + LaCl₃", "eV": {"r²SCAN+rVV10": 4.93, "HSE06-D3(BJ)": 5.1, "rev-vdW-DF2": 4.51, "RPBE": 2.21, "ωB97M-V": 5.44}, "agreement": "The 4 methods with dispersion agree on the sign, and span 0.93 eV, or 19% of r²SCAN+rVV10's value. RPBE, without dispersion, has the same sign as r²SCAN+rVV10."}, {"quantity": "energy of the whole removal from this site", "definition": "[the starting surface] + N₂H₄ → [the surface without its La atom and 3 Cl] + LaCl₃(N₂H₄)", "eV": {"r²SCAN+rVV10": 3.59, "HSE06-D3(BJ)": 3.82, "rev-vdW-DF2": 3.25, "RPBE": 1.3, "ωB97M-V": 4.13}, "agreement": "The 4 methods with dispersion agree on the sign, and span 0.88 eV, or 25% of r²SCAN+rVV10's value. RPBE, without dispersion, has the same sign as r²SCAN+rVV10."}, {"quantity": "energy of the whole removal from the bulk crystal", "definition": "[one La atom's share of the bulk crystal] + N₂H₄ → LaCl₃(N₂H₄)", "eV": {"r²SCAN+rVV10": 2.15, "HSE06-D3(BJ)": 2.37, "rev-vdW-DF2": 1.93, "RPBE": 0.59, "ωB97M-V": 2.49}, "agreement": "The 4 methods with dispersion agree on the sign, and span 0.56 eV, or 26% of r²SCAN+rVV10's value. RPBE, without dispersion, has the same sign as r²SCAN+rVV10."}], "notes": ["With 1 N₂H₄, 1 of the surface's own Cl has gone to a new site, and that state's energy includes this, on which the methods can differ much."], "states": {"about": "All of these are r²SCAN+rVV10's, unless a key names another method. An atom's number is its place in the cell, and a bonded neighbour is any atom within about 1.3 times the sum of the covalent radii. A slab's gap and edges are those of the whole thin slab at its k-points, surface states and underside included, so they aren't the material's own. Where a molecule has no bound empty level, its LUMO is a state of its box. The dipole is the whole cell's, and is positive where its positive end is on top. Numbers differ from state to state. Positions are those of the reacting atom, its ligands and their bonded neighbours, or of the atoms around a vacancy, with the vacuum along +z.", "each": [{"state": "the starting surface", "formula": "La₂₄Cl₇₂", "bonded_neighbours_Å": {"La22": "8 Cl at 2.87 to 3.00"}, "bonds_that_tie_it_to_the_surface_Å": {"La22": [2.87, 2.87, 2.89, 2.93, 2.95, 2.95, 3.0, 3.0]}, "bader_charges_e": {"La22": 2.14}, "gap_eV": {"r²SCAN+rVV10": 4.34, "HSE06-D3(BJ)": 5.71}, "band_edges_from_the_vacuum_eV": {"r²SCAN+rVV10": {"highest_filled": -8.01, "lowest_empty": -3.68}, "HSE06-D3(BJ)": {"highest_filled": -8.57, "lowest_empty": -2.87}}, "dipole_e_Å": -0.01, "positions_Å": "La22 11.19 1.09 16.20; Cl56 10.42 -1.09 14.37; Cl57 13.23 -1.09 16.48; Cl65 12.98 1.09 13.88; Cl75 10.42 3.28 14.37; Cl76 13.23 3.28 16.48; Cl77 8.31 1.09 15.90; Cl85 10.32 -1.09 17.85; Cl89 10.31 3.28 17.85"}, {"state": "the surface with 1 N₂H₄ on its La atom", "formula": "La₂₄N₂H₄Cl₇₂", "other_starts_relaxed_by_dft_lie_higher_by_eV": [0.08, 0.13, 0.13], "bonded_neighbours_Å": {"La22": "N97 2.53, N98 2.56, Cl76 2.92, Cl75 2.92, Cl65 2.94, Cl77 2.95, Cl56 2.97, Cl89 2.98, Cl57 3.03"}, "bonds_that_tie_it_to_the_surface_Å": {"La22": [2.92, 2.92, 2.94, 2.95, 2.97, 2.98, 3.03]}, "ligands'_bonds_to_metal_atoms_Å": ["N₂H₄: N97–La22 2.53, N98–La22 2.56"], "rise_from_its_starting_place_Å": 0.03, "bader_charges_e": {"La22": 2.12, "N97": -0.81, "sum over the ligands": 0.14}, "gap_eV": {"r²SCAN+rVV10": 4.22, "HSE06-D3(BJ)": 5.58}, "band_edges_from_the_vacuum_eV": {"r²SCAN+rVV10": {"highest_filled": -7.51, "lowest_empty": -3.29}, "HSE06-D3(BJ)": {"highest_filled": -8.09, "lowest_empty": -2.51}}, "dipole_e_Å": 0.41, "positions_Å": "La22 11.23 1.27 16.23; Cl56 10.36 -1.12 14.70; Cl57 13.11 -1.09 16.50; Cl65 12.94 1.11 13.85; Cl75 10.42 3.36 14.36; Cl76 13.22 3.39 16.47; Cl77 8.30 1.16 15.94; Cl89 10.28 3.55 17.90; N97 10.31 0.45 18.44; N98 11.69 0.78 18.70; H99 9.70 1.12 18.90; H100 10.12 -0.51 18.75; H101 12.18 -0.08 18.93; H102 11.78 1.44 19.47"}, {"state": "N₂H₄", "formula": "N₂H₄", "other_starts_relaxed_by_dft_lie_higher_by_eV": [0.12], "bader_charges_e": {"N1": -0.69}}, {"state": "the surface without its La atom and 3 Cl", "formula": "La₂₃Cl₆₉", "other_starts_relaxed_by_dft_lie_higher_by_eV": [0.01, 0.19, 0.56], "bonded_neighbours_Å": {"Cl55": "La13 2.77, La14 2.88", "Cl73": "La21 2.77, La20 2.88", "Cl63": "La17 2.80, La16 2.80", "Cl85": "La20 2.76, La16 2.98", "Cl81": "La14 2.76, La17 2.98", "La14": "Cl81 2.76, Cl54 2.85, Cl55 2.88, Cl59 2.89, Cl82 2.90, Cl56 2.90, Cl76 2.94", "La20": "Cl85 2.76, Cl61 2.85, Cl73 2.88, Cl84 2.89, Cl68 2.89, Cl70 2.90, Cl69 2.93", "La16": "9 Cl at 2.80 to 3.09"}, "gap_eV": {"r²SCAN+rVV10": 4.16, "HSE06-D3(BJ)": 5.48}, "dipole_e_Å": 0.16, "positions_Å": "La14 18.58 9.74 15.98; La16 22.20 16.32 14.21; La20 18.58 18.67 15.98; Cl55 17.50 12.23 15.02; Cl63 20.38 14.20 14.05; Cl73 17.50 16.18 15.02; Cl81 20.50 11.62 16.61; Cl85 20.50 16.79 16.61"}, {"state": "LaCl₃(N₂H₄)", "formula": "LaN₂H₄Cl₃", "bonded_neighbours_Å": {"La1": "N5 2.55, Cl2 2.60, Cl4 2.63, Cl3 2.63"}, "bader_charges_e": {"La1": 2.06, "Cl2": -0.71, "Cl3": -0.72, "Cl4": -0.72, "N5": -0.79}, "homo_lumo_gap_eV": {"r²SCAN+rVV10": 4.36, "HSE06-D3(BJ)": 5.73}, "positions_Å": "La1 9.07 8.28 7.98; Cl2 9.11 10.16 6.18; Cl3 7.13 6.50 7.91; Cl4 10.54 8.56 10.14; N5 7.38 9.62 9.33; N6 7.08 8.82 10.53; H7 7.68 10.53 9.66; H8 6.48 9.79 8.88; H9 6.78 7.92 10.17; H10 7.99 8.66 10.96"}, {"state": "LaCl₃", "formula": "LaCl₃", "bonded_neighbours_Å": {"La1": "Cl3 2.58, Cl4 2.58, Cl2 2.58"}, "bader_charges_e": {"La1": 2.07, "Cl4": -0.69}}]}, "run_times": ["r²SCAN+rVV10 relaxation in our DFT code, with the learned potential PET-MAD choosing the steps, 13 runs (92 to 102 atoms): 38 to 227 s each on 16 vCPUs (AMD EPYC, AMD EPYC 9755, Intel Xeon).", "r²SCAN+rVV10 single point in our DFT code, with a search for lower electronic states, 13 runs (92 to 102 atoms): 76 to 275 s each on 16 vCPUs (AMD EPYC, AMD EPYC 9755, Intel Xeon).", "search for low forms with the learned potential PET-MAD and D3(BJ), 5 runs (92 to 102 atoms): 733 to 2,035 s each on 16 vCPUs (AMD EPYC, Intel Xeon).", "search for low forms with the learned potential PET-MAD and D3(BJ) (96 atoms): 1,406 s on 32 vCPUs (AMD EPYC).", "rev-vdW-DF2 single point in our DFT code, with a search for lower electronic states, 4 runs (92 to 102 atoms): 58 to 180 s each on 16 vCPUs (AMD EPYC, AMD EPYC 9755).", "RPBE single point in our DFT code, with a search for lower electronic states, 4 runs (92 to 102 atoms): 40 to 146 s each on 16 vCPUs (AMD EPYC, AMD EPYC 9755).", "HSE06-D3(BJ) single point in our DFT code, with a search for lower electronic states, 3 runs (92 to 96 atoms): 18 to 22 s each on one H200.", "ωB97M-V single point in our DFT code, with a search for lower electronic states, 2 runs (96 to 102 atoms): 46 to 58 s each on one H100.", "HSE06-D3(BJ) single point in our DFT code, with a search for lower electronic states (102 atoms): 19 s on one H100.", "search for a molecule's low forms with the learned potential OrbMol-v2, 3 runs (4 to 10 atoms): 12 to 34 s each on 8 vCPUs (AMD EPYC).", "r²SCAN+rVV10 relaxation of a molecule in our DFT code, with the learned potential OrbMol-v2 choosing the steps, 4 runs (4 to 10 atoms): 17 to 38 s each on 16 vCPUs (AMD EPYC).", "r²SCAN+rVV10 single point of a molecule in our DFT code, with a search for lower electronic states, 4 runs (4 to 10 atoms): 27 to 98 s each on 8 vCPUs (AMD EPYC, Intel Xeon).", "rev-vdW-DF2 single point of a molecule in our DFT code, with a search for lower electronic states, 3 runs (4 to 10 atoms): 26 to 56 s each on 8 vCPUs (AMD EPYC, Intel Xeon).", "RPBE single point of a molecule in our DFT code, with a search for lower electronic states, 3 runs (4 to 10 atoms): 13 to 29 s each on 8 vCPUs (AMD EPYC, Intel Xeon).", "HSE06-D3(BJ) single point of a molecule in our DFT code, with a search for lower electronic states, 2 runs (4 to 6 atoms): 21 to 31 s each on 8 vCPUs (AMD EPYC).", "ωB97M-V single point of a molecule in our DFT code, with a search for lower electronic states, 2 runs (4 to 6 atoms): 74 to 78 s each on 8 vCPUs (AMD EPYC).", "ωB97M-V single point in our DFT code, with a search for lower electronic states, 2 runs (92 atoms): 45 to 48 s each on one H200.", "HSE06-D3(BJ) single point of a molecule in our DFT code, with a search for lower electronic states (10 atoms): 34 s on 16 vCPUs (AMD EPYC).", "ωB97M-V single point of a molecule in our DFT code, with a search for lower electronic states (10 atoms): 230 s on 16 vCPUs (Intel Xeon).", "r²SCAN+rVV10 single point of the bulk crystal in our DFT code, with a search for lower electronic states (8 atoms): 7 s on 16 vCPUs (AMD EPYC).", "rev-vdW-DF2 single point of the bulk crystal in our DFT code, with a search for lower electronic states (8 atoms): 5 s on 16 vCPUs (AMD EPYC).", "RPBE single point of the bulk crystal in our DFT code, with a search for lower electronic states (8 atoms): 5 s on 16 vCPUs (AMD EPYC).", "HSE06-D3(BJ) single point of the bulk crystal in our DFT code, with a search for lower electronic states (8 atoms): 97 s on 16 vCPUs (AMD EPYC).", "ωB97M-V single point of the bulk crystal in our DFT code, with a search for lower electronic states (8 atoms): 18 s on one H200."]}